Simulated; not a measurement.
{"series": "Si adatoms on Si(100), with different endings", "what_changes": "the surface's ending", "about": "These values are gathered from the members' own records, and the series may have further members that aren't given here. A pair of members is compared in the methods that have both. The methods disagree on it if two put it in opposite orders, each by more than any stated margin, and it's otherwise too close to tell if one is within that margin. Signs are counted likewise. A percentage is null where the mean size is within the margin. Agreement between methods doesn't show that they're right.", "quantities": [{"quantity": "adsorption energy, in eV", "methods_and_checks": ["Plane-wave PAW in the DFT code. Sites and paths were searched on a learned potential that was corrected to each member's first method, and were converged in every semilocal one, while any hybrid's values are single points. An adsorption energy is from the clean slab and the free atom, and is negative where the atom binds. Against 26 measured adsorption energies of metal atoms, nearly all on metals, r²SCAN+rVV10's median error is 26% (0.53 eV; always guessing the measured median gives 15%), and it binds too strongly in 21. That misses our mark of 10%."], "members": [{"member": "Si(100)-(2×1), with one Cl on each dimer atom", "note": "Its own record lists a doubt, and the adatom is only metastable on the surface. A rearranged structure has an adsorption energy of -2.81 eV in r²SCAN+rVV10.", "r²SCAN+rVV10": -2.082, "rev-vdW-DF2": -2.144, "PBEsol": -2.697, "HSE06+D3(BJ)": -2.143}, {"member": "Si(100)-(2×1), with one H on each dimer atom", "note": "Its own record lists a doubt, and the adatom is only metastable on the surface. A rearranged structure has an adsorption energy of -3.54 eV in r²SCAN+rVV10. Its lowest site has opened a bond of the surface's caps.", "r²SCAN+rVV10": -2.844, "rev-vdW-DF2": -2.852, "PBEsol": -3.109, "HSE06+D3(BJ)": -2.873}, {"member": "Si(100)-(2×1), with one OH and one H on each dimer, and every OH on the same side of the row", "note": "Its own record lists a doubt, and the adatom is only metastable on the surface. A rearranged structure has an adsorption energy of -6.17 eV in r²SCAN+rVV10. Its lowest site has opened a bond of the surface's caps.", "r²SCAN+rVV10": -4.115, "rev-vdW-DF2": -3.954, "PBEsol": -4.247, "HSE06+D3(BJ)": -4.091}, {"member": "bare Si(100), with buckled dimers (p(2×2))", "note": "Its own record lists a doubt.", "r²SCAN+rVV10": -4.242, "rev-vdW-DF2": -3.986, "PBEsol": -4.336, "HSE06+D3(BJ)": -4.188}], "agreement": {"margin": 0.02, "all methods": {"on_each_member's_sign": {"agree": 4, "disagree": 0}, "on_each_pair's_order": {"agree": 6, "disagree": 0}}, "rev-vdW-DF2 against r²SCAN+rVV10": {"on_each_member's_sign": {"agree": 4, "disagree": 0}, "on_each_pair's_order": {"agree": 6, "disagree": 0}, "mean_difference": 0.0867, "mean_absolute_difference_as_percent_of_the_mean_size": 3.7, "mean_absolute_difference_in_changes_between_members_as_percent_of_their_mean_size": 14.5}, "PBEsol against r²SCAN+rVV10": {"on_each_member's_sign": {"agree": 4, "disagree": 0}, "on_each_pair's_order": {"agree": 6, "disagree": 0}, "mean_difference": -0.277, "mean_absolute_difference_as_percent_of_the_mean_size": 8.3, "mean_absolute_difference_in_changes_between_members_as_percent_of_their_mean_size": 21.9}, "HSE06+D3(BJ) against r²SCAN+rVV10": {"on_each_member's_sign": {"agree": 4, "disagree": 0}, "on_each_pair's_order": {"agree": 6, "disagree": 0}, "mean_difference": -0.003, "mean_absolute_difference_as_percent_of_the_mean_size": 1.3, "mean_absolute_difference_in_changes_between_members_as_percent_of_their_mean_size": 5.1}}}]}